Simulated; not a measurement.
{"formula": "Ba2EuPaO6", "space_group": "P2_1/c", "property": "Bader charges", "method": {"name": "r²SCAN, with Bader's analysis of the density", "program": "our DFT code", "known_error": "In our tests on over 100 crystals, our DFT code's and VASP's mean charges of an element differed by 0.01 e in the median, and by about 0.3 e at most, in perchlorates, where our DFT code's match a calculation with all the electrons."}, "notes": ["A Bader charge is not an oxidation state: in a salt it's usually smaller, and in an alloy it also counts how the atoms share the space.", "Our own script averages the atoms' charges, and gives any maximum of the density on a bond between two like atoms of a non-metal or metalloid to those atoms.", "The values leave out spin–orbit coupling.", "The remaining notes are on the crystal's structure and ground state.", "Few compounds of Pa have been made, so a missing competing phase is likelier than usual.", "r²SCAN puts Eu's filled 4f levels too high, which narrows the gap of a compound of divalent Eu or closes it, and its volume can be 5% too small. It also binds trivalent Eu too weakly, by about 0.6 eV for each Eu atom beyond its usual error, in our test against measurement.", "Beside the open 4f shell of trivalent Ce, Eu or Yb, the gap in r²SCAN usually opens at the 4f levels, and was 4 to 8 times too narrow in our tests on five oxides.", "r²SCAN can choose the wrong magnetic order, or give one to a crystal that really has none."], "caution": "The crystal's structure or ground state is in some doubt; see the notes after the results.", "structure": {"cell": {"a": 6.251, "b": 6.23, "c": 10.768, "beta": 125.3}, "sites": [["Ba", "4e", 0.257, 0.0228, 0.75], ["Eu", "2a", 0, 0, 0], ["Pa", "2d", 0.5, 0, 0.5], ["O", "4e", 0.1789, 0.0219, 0.2584], ["O", "4e", 0.2715, 0.7154, 0.0401], ["O", "4e", 0.3322, 0.2291, 0.0461]], "relaxed_in": "r²SCAN", "starting_structure": "a guess, made by putting other elements into another crystal's structure, and relaxing or resizing it with learned potentials"}, "values": {"mean_charges_e": {"Ba": 1.57, "Eu": 2.06, "Pa": 2.88, "O": -1.35}, "mean_basin_volumes_Å3": {"Ba": 24.2, "Eu": 15.1, "Pa": 15.4, "O": 15.4}}, "ground_state": {"method": "r²SCAN", "program": "our DFT code", "energy_above_hull_meV_per_atom": 0, "magnetic_order": "ferromagnetic", "kind_of_order_is_decided_in_this_method": false}, "notes_on_the_results": {"notes": ["The remaining notes are on the crystal's structure and ground state.", "Learned potentials relaxed some other structures of this formula and put them higher, and DFT didn't calculate them, so one may still be lower.", "Its Eu has a moment of about 6 μB, which marks it as trivalent, or nearly so. The real trivalent ion has no moment in its ground state, since its orbital moment, which is left out here, cancels its spin. r²SCAN also puts its one empty majority-spin 4f level at or just above the Fermi level, which closes any real gap or makes it far too narrow.", "The magnetic order is undecided, since the lowest states are too close to rank with confidence.", "The gap depends on the order: in r²SCAN and on the same k-points, another state, with opposed spins and no net moment, has a gap that is 0.08 eV wider."]}, "run_times": {"this_property": ["Our DFT code, r²SCAN single point with Bader charges (20 atoms, 120 k-points, spin-polarised): 1.8 min on 16 vCPUs (Intel Xeon)."]}}